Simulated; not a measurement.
{"molecule": "AlH(NMe2)", "what": "The cross section and rate for the ionisation of (dimethylamido)hydridoaluminium by electrons, with its polarisability, in the gas", "formula": "C2H7AlN", "ligands": {"NMe2": "dimethylamido"}, "about": "Each species is calculated as one molecule in vacuum, in its lowest form found. Molecules are chosen to fill series, and some have never been made.", "series": ["The ions of MH(NMe2), in the gas", "The ions of Al(NMe2)X, in the gas", "The ions of AlHX, in the gas", "The ions of AlHₙ(NMe2), in the gas", "The ions of AlH₂₋ₙ(NMe2)ₙ, in the gas", "The ions of AlH(NMe2)ₙ, in the gas"], "method": {"structure": "The lowest form found of the neutral, a doublet, from starts that the learned potential OrbMol-v2 proposed. It was relaxed in ωB97X-D3(BJ), in PySCF.", "cross_section": "The binary-encounter-Bethe (BEB) model of Kim and Rudd (Phys. Rev. A 50, 3954), a formula with no fitted constant, on the binding and kinetic energies of Hartree–Fock orbitals from PySCF 2.15.1. Those are in def2-TZVP. The level with the largest share (97%) of the orbital that ωB97X-D3(BJ)'s ion lacks is moved to ωB97M-V's vertical ionisation energy, as is any that lies above that, and the others keep Hartree–Fock's energies, which are often too deep. The rates depend strongly on those levels, so they're rougher than the peak. It's the total over all the ions that a collision gives, but leaves out excitation followed by autoionisation. Orbitals of like energies are listed together. Atoms beyond Ne have that basis uncontracted, and SBKJC core potentials, after Huo and Kim (Chem. Phys. Lett. 319, 576). Ionisation from those cores is left out.", "on_G₀W₀'s_levels": "The same sum, on ωB97X-D3(BJ)'s orbitals in that basis, with their binding energies from PySCF's G₀W₀ (density-fitted, by analytic continuation), and with no level moved. Each estimates a band of the photoelectron spectrum, without spin–orbit coupling, though beyond about 20 eV a real band often breaks up into satellites. Levels that DFT puts deeper than 40 eV only keep DFT's energies, and are marked so. A level's make-up is Löwdin's, in the free atoms' orbitals. Each spin has levels of its own, which only roughly stand for the ion's multiplets.", "dipole_and_polarisability": "ωB97M-V without its VV10 term, in PySCF, with all electrons in x2c-TZVPPall and diffuse functions. The polarisability is the electronic part alone, from the dipole in small static fields."}, "checks_against_measurements": ["On 13 measured peak cross sections of main-group molecules (etchants, CO2 and halides of Si, Ga, Ge and Sn), BEB on Hartree–Fock's levels is off by a mean of 1.54 Å² (20.6%), and it misses the limits that were set beforehand (20% in values, 50% in their differences, and 85% of those with the right sign). Its mean signed error is -9.8%, and its largest is 3.71 Å². Its differences between related molecules are 38% off, and 10 of the 11 that are clearly not zero have the right sign. On those 13, BEB on G₀W₀'s levels is off by 22.7%, and misses the limits too. On 7 more (alcohols, oxides of nitrogen and C2H2), which are too few to judge, the two are off by 12.5% and 20.6%, or 16.1% and 19.5% with a rough value for SiMe4.", "The rates, and the cross sections away from the peak, aren't checked.", "On 240 measured photoelectron bands up to 20 eV, of 50 small closed-shell molecules with no metal (matched in order), G₀W₀ is off by a mean of 0.24 eV (1.6%) and at most 1.0 eV, which passes the limit of 3% that was set beforehand. On 58 measured first bands of closed shells, many with heavy atoms, G₀W₀ is off by a mean of 0.15 eV (1.3%) and at most 0.5 eV, which passes the limit of 3% that was set beforehand. Radicals' aren't checked.", "On 16 measured polarisabilities (of hydrides, halides, three metallocenes and OsO4), ωB97M-V is off by a mean of 0.31 Å³ (3.6%), which passes the limit of 6% that was set beforehand, as do its trends. It had no case like this one, so this counts as unchecked."], "vertical_ionisation_energy_eV": {"ωB97M-V": 7.41, "PBE0-D3(BJ)": 7.61, "r²SCAN-D4": 7.65, "B2GP-PLYP-D3(BJ)": 7.51, "CCSD(T)": 7.52}, "Hartree–Fock_orbitals_[binding_eV,kinetic_eV,electrons]": [[8.2, 11.7, 1, "moved to the ionisation energy"], [9.5, 38.0, 2], [11.8, 20.5, 1], [12.5, 26.9, 1], [13.5, 27.5, 1], [13.8, 33.8, 2], [14.1, 21.0, 1], [14.6, 27.5, 2], [16.2, 33.5, 2], [16.7, 26.0, 2], [17.5, 27.4, 2], [22.7, 38.4, 2], [25.7, 36.8, 2], [32.1, 46.4, 2], [305.9, 436.0, 4], [422.6, 601.9, 2]], "BEB_cross_section_Å²": {"8 eV": 0.138, "10 eV": 0.672, "12 eV": 1.34, "15 eV": 2.57, "20 eV": 5.1, "30 eV": 8.58, "50 eV": 11.1, "70 eV": 11.5, "100 eV": 10.9, "200 eV": 8.43, "500 eV": 4.84, "1000 eV": 2.91}, "its_peak": {"eV": 67, "Å²": 11.5}, "BEB_rate_coefficient_for_Maxwellian_electrons_m³_per_s": {"kT = 2 eV": {"value": 7.7e-16, "with_the_methods'_highest_and_lowest_ionisation_energies": [6.8e-16, 7.7e-16]}, "kT = 3 eV": {"value": 4.2e-15, "with_the_methods'_highest_and_lowest_ionisation_energies": [3.9e-15, 4.2e-15]}, "kT = 5 eV": {"value": 2.1e-14, "with_the_methods'_highest_and_lowest_ionisation_energies": [2e-14, 2.1e-14]}, "kT = 10 eV": {"value": 9.1e-14, "with_the_methods'_highest_and_lowest_ionisation_energies": [8.9e-14, 9.1e-14]}}, "on_G₀W₀'s_levels": {"G₀W₀_levels_[binding_eV,kinetic_eV,electrons,make-up]": [[7.9, 12.6, 1, "53% Al 3p, 29% Al 3s"], [8.8, 38.4, 2, "68% N 2p"], [11.3, 25.0, 1, "43% H 1s, 22% N 2p"], [11.7, 29.3, 1, "39% H 1s, 28% N 2p"], [12.9, 25.9, 1, "34% H 1s, 28% C 2p"], [13.1, 33.3, 2, "50% C 2p, 32% H 1s"], [13.4, 20.2, 1, "39% H 1s, 27% Al 3s"], [13.9, 28.2, 2, "59% C 2p, 38% H 1s"], [15.2, 34.7, 2, "48% C 2p, 29% N 2p"], [15.6, 26.2, 2, "52% C 2p, 25% H 1s"], [16.3, 27.3, 2, "40% C 2p, 28% N 2p"], [20.3, 39.5, 2, "30% H 1s, 23% C 2s"], [22.9, 38.0, 2, "48% C 2s, 32% H 1s"], [27.4, 47.1, 2, "44% N 2s, 26% C 2s"], [280.0, 435.5, 4, "99% C 1s", "DFT's"], [391.6, 601.4, 2, "100% N 1s", "DFT's"]], "BEB_cross_section_Å²": {"8 eV": 0.0223, "10 eV": 0.614, "12 eV": 1.33, "15 eV": 2.78, "20 eV": 5.66, "30 eV": 9.47, "50 eV": 12.2, "70 eV": 12.5, "100 eV": 11.9, "200 eV": 9.09, "500 eV": 5.2, "1000 eV": 3.12}, "its_peak": {"eV": 66, "Å²": 12.5}, "BEB_rate_coefficient_for_Maxwellian_electrons_m³_per_s": {"kT = 2 eV": 7.2e-16, "kT = 3 eV": 4.3e-15, "kT = 5 eV": 2.2e-14, "kT = 10 eV": 1e-13}, "agreement": "Its first level, at 7.88 eV, is 6% above ωB97M-V's vertical ionisation energy. Its peak is 9% above that on Hartree–Fock's levels, and its rate at kT = 3 eV is 2% above theirs."}, "in_ωB97M-V": {"dipole_moment_D": 0.92, "mean_polarisability_Å³": 11.1}, "atoms_in_ωB97X-D3(BJ)_Å": "Al 0.000 0.000 0.000; H -0.175 0.834 -1.359; C 2.053 -1.349 1.482; N 1.655 -0.570 0.324; C 2.774 -0.298 -0.563; H 2.815 -0.826 2.074; H 1.193 -1.539 2.130; H 2.473 -2.320 1.185; H 2.446 0.289 -1.424; H 3.221 -1.230 -0.938; H 3.564 0.265 -0.048", "run_times": ["ωB97X-D3(BJ) relaxations of a neutral species, with its vibrations, and its single points in four functionals and with spin–orbit coupling, and its ions at that structure, its Hartree–Fock orbitals and its dipole in small fields, in PySCF (11 atoms): 418 s on 4 vCPUs (AMD EPYC).", "ωB97X-D3(BJ) single points of a neutral and its cation, with the neutral's Hartree–Fock orbitals and G0W0 levels, in PySCF (11 atoms): 35 s on 4 vCPUs (Intel Xeon)."]}